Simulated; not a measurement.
{"formula": "Zr2TiNi4P4", "space_group": "Pm", "property": "Bader charges", "method": {"name": "r²SCAN, with Bader's analysis of the density", "program": "our DFT code", "known_error": "In our tests on over 100 crystals, our DFT code's and VASP's mean charges of an element differed by 0.01 e in the median, and by about 0.3 e at most, in perchlorates, where our DFT code's match a calculation with all the electrons."}, "notes": ["Sites are numbered by element in the order of the structure's list, and are given only where an element's atoms differ by 0.05 e or more.", "A Bader charge is not an oxidation state: in a salt it's usually smaller, and in an alloy it also counts how the atoms share the space.", "Our own script averages the atoms' charges, and gives any maximum of the density on a bond between two like atoms of a non-metal or metalloid to those atoms.", "Electrons between the atoms, as in an electride, count as an atom's unless the density has a maximum there."], "values": {"mean_charges_e": {"Zr": 1.64, "Ti": 1.49, "Ni": -0.12, "P": -1.08}, "charges_of_unlike_sites_e": {"Zr1": 1.61, "Zr2": 1.68, "Ni1": -0.06, "Ni2": -0.12, "Ni3": -0.15, "Ni4": -0.13, "P1": -0.91, "P2": -0.98, "P3": -1.31, "P4": -1.11}, "mean_basin_volumes_Å3": {"Zr": 12.6, "Ti": 9.7, "Ni": 12.0, "P": 18.2}}, "structure": {"cell": {"a": 6.128, "b": 3.651, "c": 6.962, "beta": 90.78}, "sites": [["Zr", "1a", 0, 0, 0], ["Zr", "1b", 0.0525, 0.5, 0.6259], ["Ti", "1a", 0.5048, 0, 0.1435], ["Ni", "1a", 0.3896, 0, 0.7521], ["Ni", "1a", 0.8874, 0, 0.3743], ["Ni", "1b", 0.1721, 0.5, 0.2559], ["Ni", "1b", 0.6668, 0.5, 0.8708], ["P", "1a", 0.2845, 0, 0.4303], ["P", "1a", 0.7476, 0, 0.6832], ["P", "1b", 0.3074, 0.5, 0.9431], ["P", "1b", 0.78, 0.5, 0.2051]], "relaxed_in": "r²SCAN", "starting_structure": "a calculated one from the Open Quantum Materials Database"}, "ground_state": {"method": "r²SCAN", "program": "our DFT code", "energy_above_hull_meV_per_atom": 94, "magnetic_order": "none"}, "run_times": {"this_property": ["Our DFT code, r²SCAN single point with Bader charges (11 atoms, 560 k-points): 32 s on 16 vCPUs (Intel Xeon)."]}}